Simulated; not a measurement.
{"formula": "KAgSe", "space_group": "P4/nmm", "property": "Seebeck coefficient against doping and temperature", "of": {"carriers": "electrons"}, "method": {"name": "Boltzmann equation at a constant relaxation time, on r²SCAN's bands with spin–orbit coupling and without rVV10", "program": "The DFT code and BoltzTraP2 26.3.1", "known_error": "In our tests on 18 doped crystals with gaps under 1 eV in r²SCAN, it missed 76 measured coefficients by 24 μV/K in the median, and nine in ten by under 100."}, "notes": ["BoltzTraP2 interpolated the bands from 153 k-points that symmetry leaves distinct, and misses further points near the edges by about 1 meV.", "Each mass is that of one parabolic band with as many electrons and the same conductivity or Seebeck coefficient. Those are of the electrons alone, and count the undoped crystal's own among them.", "The values without an axis are for grains of all orientations side by side.", "While one sign of carrier conducts, the coefficient depends on how the relaxation time changes with energy, and not on its length. The second set of values has scattering in proportion to the density of states, which in doped crystals missed measurements by more, nearly always falling short, and sometimes had the wrong sign.", "The highest power factor is sought among the dopings of 10¹⁷ to 10²¹ per cm³ that give the coefficient the carriers' own sign, and leave the Fermi level within 0.5 eV of the gap.", "Doping only moves the Fermi level in the static crystal's bands, which is crude at 10²¹ per cm³. Phonon drag and polarons are left out, and whether the crystal can be so doped or so heated isn't calculated.", "The remaining notes are on the crystal's structure and ground state.", "A real form can lie above another if it is made at high pressure or temperature. DFT can also misrank two forms, as r²SCAN puts rutile above anatase, and hcp Co above bcc.", "r²SCAN+rVV10 puts Cu's and Ag's filled d levels too high, so such a compound's gap is typically 0.6 to 1.1 eV too narrow, and can close."], "caution": "Some of these results are doubtful; see the notes after them.", "values": {"net_doping_per_cm3": [1e+18, 1e+19, 1e+20, 1e+21], "seebeck_coefficient_microvolt_per_K": {"300 K": [-285, -116, -32, null], "600 K": [-377, -191, -64, null], "900 K": [-421, -244, -94, null]}, "seebeck_coefficient_with_scattering_by_density_of_states_microvolt_per_K": {"300 K": [-232, -76, -12, null], "600 K": [-320, -138, -26, null], "900 K": [-370, -184, -44, null]}, "seebeck_coefficient_by_axis_microvolt_per_K": {"a": {"300 K": [-284, -114, -31, null], "600 K": [-375, -189, -62, null], "900 K": [-414, -240, -91, null]}, "c": {"300 K": [-287, -119, -35, null], "600 K": [-382, -196, -68, null], "900 K": [-438, -250, -100, null]}}, "conductivity_over_relaxation_time_1e18_per_ohm_m_s": {"300 K": [0.14, 1.3, 9.9, null], "600 K": [0.13, 1.2, 9.7, null], "900 K": [0.12, 1.1, 9.4, null]}, "conductivity_over_relaxation_time_by_axis_1e18_per_ohm_m_s": {"a": {"300 K": [0.14, 1.3, 9.9, null], "600 K": [0.13, 1.2, 9.6, null], "900 K": [0.13, 1.2, 9.3, null]}, "c": {"300 K": [0.12, 1.2, 9.9, null], "600 K": [0.12, 1.1, 9.7, null], "900 K": [0.11, 1.1, 9.5, null]}}, "undoped_seebeck_coefficient_microvolt_per_K": {"600 K": -501, "900 K": -337}, "undoped_seebeck_coefficient_with_scattering_by_density_of_states_microvolt_per_K": {"600 K": -750, "900 K": -500}, "undoped_seebeck_coefficient_by_axis_microvolt_per_K": {"a": {"600 K": -391, "900 K": -252}, "c": {"600 K": -824, "900 K": -576}}, "undoped_conductivity_over_relaxation_time_1e18_per_ohm_m_s": {"600 K": 0.00085, "900 K": 0.028}, "undoped_conductivity_over_relaxation_time_by_axis_1e18_per_ohm_m_s": {"a": {"600 K": 0.00096, "900 K": 0.031}, "c": {"600 K": 0.00065, "900 K": 0.022}}, "undoped_carriers_of_each_sign_per_cm3": {"600 K": 5600000000000000.0, "900 K": 2e+17}, "fermi_level_above_the_conduction_band_bottom_eV": {"300 K": [-0.02, 0.08, 0.33, null], "600 K": [-0.1, 0.05, 0.32, null], "900 K": [-0.19, 0.0, 0.3, null]}, "conductivity_mass_in_electron_masses": {"300 K": [0.21, 0.22, 0.29, null], "600 K": [0.22, 0.23, 0.29, null], "900 K": [0.24, 0.25, 0.3, null]}, "seebeck_mass_in_electron_masses": {"300 K": [0.19, 0.2, 0.23, null], "600 K": [0.2, 0.21, 0.23, null], "900 K": [0.21, 0.21, 0.24, null]}, "highest_power_factor_over_relaxation_time_1e10_W_per_m_K2_s": {"300 K": 1.7, "600 K": 4.8, "900 K": 8.7}, "doping_at_that_power_factor_per_cm3": {"300 K": 7e+18, "600 K": 2e+19, "900 K": 5e+19}, "seebeck_coefficient_at_that_power_factor_microvolt_per_K": {"300 K": -134, "600 K": -134, "900 K": -135}, "gap_of_these_bands_eV": 0.9}, "structure": {"origin_choice": 2, "cell": {"a": 4.463, "c": 7.643}, "sites": [["K", "2c", 0.25, 0.25, 0.34], ["Ag", "2a", 0.75, 0.25, 0], ["Se", "2c", 0.25, 0.25, 0.7808]], "relaxed_in": "r²SCAN+rVV10", "starting_structure": "a measured one from the Crystallography Open Database"}, "ground_state": {"method": "r²SCAN+rVV10", "program": "dft", "energy_above_hull_meV_per_atom": 8, "magnetic_order": "none"}, "notes_on_the_results": {"notes": ["The undoped crystal's own electrons and holes change the coefficient by 10 μV/K or more up to 10¹⁸ per cm³ at 900 K, and the second set's often at heavier doping and lower temperature too. Those values hang on the gap, and on giving electrons and holes the same relaxation time. r²SCAN usually makes a gap too narrow. HSE06 gives these bands a gap of 1.34 eV.", "The bands have a gap of 0.90 eV, against a gap of 0.97 eV without spin–orbit coupling.", "Within 0.3 eV of their bottom, the conduction bands have minima at Γ (one valley).", "The undoped values hang on the gap, and the coefficient above all on the assumption that electrons and holes have the same relaxation time. At 600 K they hold only for a perfect crystal, since a real one's defects can outnumber so few carriers. At 300 K the gap is too wide for the sums to give them.", "A null Seebeck coefficient at one doping is where the Fermi level would lie over 0.5 eV beyond the gap, which wasn't calculated.", "The remaining notes are on the crystal's structure and ground state.", "The crystal lies 8 meV per atom above another structure of this formula, one built by analogy with a form of KCuSe, in space group P6_3/mmc."]}, "run_times": {"this_property": ["r²SCAN single point, 2 runs (6 atoms): 6 s (75 k-points) and 10 s (294 k-points) on 4 vCPUs (AMD EPYC).", "r²SCAN single point with band energies, 4 runs (6 atoms, 150 k-points): from 8 s (bands at 4 k-points) to 16 s (bands at 97 k-points) on 4 vCPUs (AMD EPYC), summing to 41 s.", "r²SCAN+SOC single point with band energies, 3 runs (6 atoms, 128 k-points): from 7 s (bands at 61 k-points) to 13 s (bands at 40 k-points) on 16 vCPUs, summing to 32 s.", "r²SCAN+SOC single point with band energies (6 atoms, 128 k-points, bands at 3 k-points): 20 s on 4 vCPUs (Intel Xeon).", "BoltzTraP2, band interpolation and Boltzmann transport (6 atoms, 5 bands, 153 irreducible k-points): 8 s on 4 vCPUs (AMD EPYC).", "BoltzTraP2, band interpolation and search for valleys (6 atoms, 5 bands, 153 irreducible k-points): 8 s on 4 vCPUs (AMD EPYC).", "Together these used 15 vCPU-minutes."]}}